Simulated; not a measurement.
{"formula": "NbP2O7", "space_group": "P2_1", "property": "electric field gradients and quadrupole couplings", "method": {"name": "r²SCAN", "program": "dft", "known_error": "In our tests on 74 crystals, none a known magnet or with a U, 83 quadrupole couplings lay typically 10% from the measured ones, but small ones can be far off, and in four salts with nearly degenerate d orbitals Fe's Mössbauer splittings were mostly 1.6 to 3 times too large."}, "notes": ["The gradients are for atoms at rest. Vzz is the tensor's principal value of largest size. A coupling is the size of eQVzz/h, for the isotope's tabulated quadrupole moment Q (Stone, IAEA, INDC(NDS)-0833, 2021). A site's number counts its element's sites in the structure's order.", "The gradients are those of the magnetic state, whose order, uneven filling of the orbitals or slight distortion can give a site a gradient or an asymmetry that the structure's symmetry forbids. Where it makes a site's atoms differ, the largest is given. An NQR line leaves out the hyperfine field of that order, which would split it.", "The remaining notes are on the crystal's structure and ground state.", "r²SCAN can choose the wrong magnetic order, or give one to a crystal that really has none."], "caution": "The crystal's structure or ground state is in some doubt; see the notes after the results.", "structure": {"cell": {"a": 5.024, "b": 8.352, "c": 7.019, "beta": 106.59}, "sites": [["Nb", "2a", 0.2066, 0, 0.2244], ["P", "2a", 0.2398, 0.7291, 0.6016], ["P", "2a", 0.3948, 0.3168, 0.014], ["O", "2a", 0.0034, 0.1695, 0.3268], ["O", "2a", 0.1682, 0.4415, 0.9747], ["O", "2a", 0.1368, 0.8268, 0.415], ["O", "2a", 0.2848, 0.1478, 0.011], ["O", "2a", 0.4115, 0.8525, 0.7662], ["O", "2a", 0.4204, 0.8346, 0.1242], ["O", "2a", 0.4284, 0.5913, 0.5847]], "relaxed_in": "r²SCAN", "starting_structure": "a guess, made by putting other elements into another crystal's structure, and relaxing or resizing it with learned potentials"}, "values": {"sites": {"Nb": {"Vzz_1e21_V_per_m2": 9.97, "asymmetry": 0.26, "Vzz_axis": "at 15° to its shortest bond (to O)", "isotope": "93Nb", "quadrupole_coupling_size_MHz": 77.1, "highest_NQR_line_MHz": 12.8}, "P1": {"Vzz_1e21_V_per_m2": 4.86, "asymmetry": 0.59}, "P2": {"Vzz_1e21_V_per_m2": 4.87, "asymmetry": 0.3}, "O1": {"Vzz_1e21_V_per_m2": 9.54, "asymmetry": 0.13, "isotope": "17O", "quadrupole_coupling_size_MHz": 5.91, "highest_NQR_line_MHz": 1.77}, "O2": {"Vzz_1e21_V_per_m2": 9.52, "asymmetry": 0.02, "isotope": "17O", "quadrupole_coupling_size_MHz": 5.89, "highest_NQR_line_MHz": 1.77}, "O3": {"Vzz_1e21_V_per_m2": 9.84, "asymmetry": 0.12, "isotope": "17O", "quadrupole_coupling_size_MHz": 6.09, "highest_NQR_line_MHz": 1.82}, "O4": {"Vzz_1e21_V_per_m2": 9.16, "asymmetry": 0.15, "isotope": "17O", "quadrupole_coupling_size_MHz": 5.67, "highest_NQR_line_MHz": 1.69}, "O5": {"Vzz_1e21_V_per_m2": 13.2, "asymmetry": 0.44, "isotope": "17O", "quadrupole_coupling_size_MHz": 8.19, "highest_NQR_line_MHz": 2.37}, "O6": {"Vzz_1e21_V_per_m2": 9.16, "asymmetry": 0.03, "isotope": "17O", "quadrupole_coupling_size_MHz": 5.67, "highest_NQR_line_MHz": 1.7}, "O7": {"Vzz_1e21_V_per_m2": 9.37, "asymmetry": 0.11, "isotope": "17O", "quadrupole_coupling_size_MHz": 5.8, "highest_NQR_line_MHz": 1.74}}}, "ground_state": {"method": "r²SCAN", "program": "dft", "energy_above_hull_meV_per_atom": 16, "magnetic_order": "ferromagnetic", "kind_of_order_is_decided_in_this_method": false}, "notes_on_the_results": {"notes": ["By Löwdin's projections, Nb's d orbitals hold 3.03 electrons, and dxy + dx²−y² − (dxz + dyz)/2 − dz² is +0.63, with z along the axis of Vzz. These counts move charge from anions to cations, so they compare only between sites with like neighbours, and to about 0.03 electron. A positive imbalance makes Vzz more positive, but uneven p orbitals, which aren't counted, often outweigh it.", "The remaining notes are on the crystal's structure and ground state.", "The magnetic order is undecided, since the lowest states are too close to rank with confidence.", "The gap depends on the order: in r²SCAN and on the same k-points, another state, with opposed spins and no net moment, has a gap that is 0.11 eV wider.", "Without a U, the gap in r²SCAN of a compound with moments on an open d shell can be several times too narrow."]}, "run_times": {"this_property": ["r²SCAN single point with electric field gradients (20 atoms, 144 k-points, spin-polarised): 38 s on 16 vCPUs (AMD EPYC).", "r²SCAN single point (20 atoms, 144 k-points, spin-polarised): 53 s on 16 vCPUs (AMD EPYC).", "Together these used 24 vCPU-minutes."]}}